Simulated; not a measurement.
{"formula": "Na3CuF6", "space_group": "P2_1/c", "property": "refractive index and optical absorption", "method": {"name": "r²SCAN by independent particles, moved to HSE06's gap, without excitons, local fields, phonons or spin–orbit coupling", "program": "dft", "known_error": "We have no test on magnets, and in our tests on 54 other crystals with direct gaps over 1.2 eV, it missed the refractive index measured below the gap by 3% on average."}, "notes": ["In a magnet one shift for all transitions is crude, and those within an ion's own shell, which colour many such crystals, are missing.", "The onsets share the error of HSE06's gap. In our tests on 44 magnetic insulators of 3d metals, HSE06 missed the measured gap, mostly an edge of absorption, by 0.7 eV on average, and was usually too wide.", "The remaining notes are on the crystal's structure and ground state.", "r²SCAN can choose the wrong magnetic order, or give one to a crystal that really has none."], "caution": "The crystal's structure or ground state is in some doubt; see the notes after the results.", "values": {"refractive_index_at_long_wavelengths": 1.5, "electronic_permittivity": 2.25, "refractive_index_at_589_nm": 1.53, "birefringence_at_long_wavelengths": 0.006, "birefringence_at_589_nm": 0.007, "abbe_number": 22, "onset_of_direct_absorption_at_1_per_μm_eV": 4.49, "onset_above_band_gap_eV": 0.23, "onset_of_direct_absorption_at_10_per_μm_eV": 4.59, "direct_absorption_at_589_nm_per_μm": 0, "efficiency_of_an_ideal_solar_cell_0.5_μm_thick_by_direct_absorption_percent": 0.0}, "structure": {"cell": {"a": 5.402, "b": 5.675, "c": 9.448, "beta": 124.46}, "sites": [["Na", "2a", 0, 0, 0], ["Na", "4e", 0.2251, 0.0639, 0.7453], ["Cu", "2d", 0.5, 0, 0.5], ["F", "4e", 0.1631, 0.1779, 0.4471], ["F", "4e", 0.2611, 0.7234, 0.4288], ["F", "4e", 0.3925, 0.0534, 0.2741]], "relaxed_in": "r²SCAN", "starting_structure": "a calculated one from the Materials Project"}, "ground_state": {"method": "r²SCAN", "program": "dft", "energy_above_hull_meV_per_atom": 0, "magnetic_order": "ferromagnetic", "kind_of_order_is_decided_in_this_method": false}, "notes_on_the_results": {"notes": ["Every transition is moved up by 1.72 eV, which makes the least direct gap 4.45 eV, as in HSE06. The band gap in HSE06 is 4.26 eV, and without a phonon or the flip of a spin nothing is absorbed between the two.", "The transition across r²SCAN's least direct gap, at Γ, is forbidden or nearly so: its Kane energy 2|p|²/m is under 0.01 eV. The first transition at that point whose mean Kane energy is 1 eV or more lies 2.25 eV higher.", "The polarisations' onsets lie close together: their spread, from where one reaches 1 per μm to where all do, is 0.04 eV.", "Up to 11 eV, the mean ε₂, smoothed by 0.1 eV, has peaks of 2.4 at 5.0 eV and 4.7 at 6.6 eV.", "The remaining notes are on the crystal's structure and ground state.", "The magnetic order is undecided, since the lowest states are too close to rank with confidence.", "The gap depends on the order: in r²SCAN and on the same k-points, another state, with opposed spins and no net moment, has a gap that is 0.07 eV wider.", "Without a U, the gap in r²SCAN of a compound with moments on an open d shell can be several times too narrow."]}, "run_times": {"this_property": ["HSE06 single point with band energies (20 atoms, 36 k-points, bands at 7 k-points, spin-polarised): 81 s on 16 vCPUs (Intel Xeon).", "r²SCAN single point with independent-particle optics (20 atoms, 192 k-points, 145 bands, k·p interpolation between the k-points, spin-polarised): 32 s on 16 vCPUs (AMD EPYC).", "r²SCAN single point with independent-particle optics (20 atoms, 192 k-points, 1 k-point for the optics, 31 empty bands, spin-polarised): 45 s on 16 vCPUs (Intel Xeon).", "Together these used 42 vCPU-minutes."]}}